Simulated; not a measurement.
{"formula": "TlW2MoO8", "space_group": "P-3m1", "property": "electric field gradients and quadrupole couplings", "method": {"name": "r²SCAN+U (U = 3 eV on W and 2.7 eV on Mo)", "program": "dft", "known_error": "In our tests on 74 crystals, none a known magnet or with a U, 83 quadrupole couplings lay typically 10% from the measured ones, but small ones can be far off, and in four salts with nearly degenerate d orbitals Fe's Mössbauer splittings were mostly 1.6 to 3 times too large."}, "notes": ["The gradients are for atoms at rest. Vzz is the tensor's principal value of largest size. A coupling is the size of eQVzz/h, for the isotope's tabulated quadrupole moment Q (Stone, IAEA, INDC(NDS)-0833, 2021). A site's number counts its element's sites in the structure's order.", "Spin–orbit coupling is left out, which can move the gradients at and beside Tl and W. In our tests it moved some heavy elements' by next to nothing, and Bi's in Bi₂Se₃ by over half.", "We haven't compared a gradient at Tl and W with measurement, so the known error doesn't cover it.", "The gradients are those of the magnetic state, whose order, uneven filling of the orbitals or slight distortion can give a site a gradient or an asymmetry that the structure's symmetry forbids. Where it makes a site's atoms differ, the largest is given. An NQR line leaves out the hyperfine field of that order, which would split it.", "The remaining notes are on the crystal's structure and ground state.", "The gap in r²SCAN+U may be too narrow, but a U on Mo or W can also open a gap in a crystal that is really a metal.", "r²SCAN+U can choose the wrong magnetic order, or give one to a crystal that really has none."], "caution": "Some of these results are doubtful; see the notes after them.", "structure": {"cell": {"a": 5.842, "c": 7.393}, "sites": [["Tl", "1a", 0, 0, 0], ["W", "2d", "1/3", "2/3", 0.2536], ["Mo", "1b", 0, 0, 0.5], ["O", "2d", "1/3", "2/3", 0.0179], ["O", "6i", 0.1658, 0.8342, 0.3313]], "relaxed_in": "r²SCAN+U (U = 3 eV on W and 2.7 eV on Mo)", "starting_structure": "a calculated one from the Alexandria database"}, "values": {"sites": {"Tl": {"Vzz_1e21_V_per_m2": -9.34, "asymmetry": 0.01}, "W": {"Vzz_1e21_V_per_m2": 0.85, "asymmetry": 0.9}, "Mo": {"Vzz_1e21_V_per_m2": -0.72, "asymmetry": 0.31, "isotope": "95Mo", "quadrupole_coupling_size_MHz": 0.384, "highest_NQR_line_MHz": 0.113}, "O1": {"Vzz_1e21_V_per_m2": 0.22, "asymmetry": 0.13, "Vzz_axis": "along c (towards a neighbouring W)", "isotope": "17O", "quadrupole_coupling_size_MHz": 0.136, "highest_NQR_line_MHz": 0.041}, "O2": {"Vzz_1e21_V_per_m2": 4.25, "asymmetry": 0.17, "Vzz_axis": "towards a neighbouring W", "isotope": "17O", "quadrupole_coupling_size_MHz": 2.63, "highest_NQR_line_MHz": 0.785}}}, "ground_state": {"method": "r²SCAN+U", "program": "dft", "energy_above_hull_meV_per_atom": 26, "magnetic_order": "antiferromagnetic"}, "notes_on_the_results": {"notes": ["By Löwdin's projections, O1's p orbital along the axis of Vzz holds 1.56 electrons, and the two across it 1.61 each on average; O2's p orbital along the axis of Vzz holds 1.56 electrons, and the two across it 1.69 each on average. These counts move charge from anions to cations, so they compare only between sites with like neighbours, and to about 0.03 electron. In our tests an imbalance of under 0.2 electron followed the gradient poorly.", "Where the asymmetry is near 1, Vzz's sign and axis say little."]}, "run_times": {"this_property": ["r²SCAN+U single point with electric field gradients (24 atoms, 144 k-points, spin-polarised): 66 s on 16 vCPUs (Intel Xeon).", "r²SCAN+U single point (24 atoms, 144 k-points, spin-polarised): 98 s on 16 vCPUs (Intel Xeon).", "Together these used 44 vCPU-minutes."]}}